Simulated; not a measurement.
{"formula": "Cs2CeSc2Se6", "space_group": "C2/m", "property": "band gap under pressure", "method": {"name": "r²SCAN+rVV10, from cells of slightly less and more volume with the shape and atoms relaxed, at 0 K", "program": "dft", "known_error": "In our tests of r²SCAN on nine mostly stiff crystals without moments, the gap's dE/d ln V was on average 1.0 eV from the measured one and its dE/dP 7 meV per GPa, though a soft crystal's error per GPa can be many times that."}, "notes": ["The remaining notes are on the crystal's structure and ground state.", "r²SCAN leaves the 4f electron of trivalent Ce at the Fermi level, which can make an insulator a metal. A partly filled 4f shell has several states in r²SCAN, and a calculation can end in one that is up to 0.1 eV per atom above the lowest."], "caution": "Some of these results are doubtful; see the notes after them.", "structure": {"cell": {"a": 6.934, "b": 12.087, "c": 8.755, "beta": 105.1}, "sites": [["Cs", "4g", 0, 0.1648, 0], ["Ce", "2c", 0, 0, 0.5], ["Sc", "4h", 0, 0.3331, 0.5], ["Se", "4i", 0.2886, 0, 0.3204], ["Se", "8j", 0.2317, 0.1723, 0.6787]], "relaxed_in": "r²SCAN+rVV10", "starting_structure": "a calculated one from the Alexandria database"}, "values": {"gap_slope_with_pressure_meV_per_GPa": 14.5, "gap_slope_with_log_volume_eV": -0.49, "least_direct_gap_slope_with_log_volume_eV": -0.59, "hydrostatic_bulk_modulus_GPa": 33.9}, "ground_state": {"method": "r²SCAN+rVV10", "program": "dft", "energy_above_hull_meV_per_atom": 17, "band_gap_eV": 1.06, "magnetic_order": "none"}, "notes_on_the_results": {"notes": ["With 2% less and more volume (steps of 0.02 in ln V), and the shape and atoms relaxed, the pressure changes by +0.71 and −0.64 GPa, which is a bulk modulus of 33.9 GPa. Each 1% of volume changes a by 0.30%, b by 0.30% and c by 0.40%, and the angles too.", "The r²SCAN+rVV10 gap changes by +10 meV when squeezed and by −10 meV when stretched, so dE/d ln V is −0.49 eV and dE/dP is 14.5 meV per GPa.", "The least direct gap changes by +12 meV when squeezed and by −12 meV when stretched, so its dE/d ln V is −0.59 eV and its dE/dP is 17.3 meV per GPa.", "A slope of under 1 eV in the volume is within the method's error, so even its sign is unsure.", "The remaining notes are on the crystal's structure and ground state.", "At its size, the gap in r²SCAN+rVV10 is typically 20 to 40% too narrow, by our tests, and can be under half the real one.", "Its Ce comes out tetravalent, with no moment, which is doubtful in a compound without N, O, F or Cl: in our tests Ce was trivalent in all 30 such compounds that had a gap and a measured structure, though most of their formulas ask for that. So the real crystal, if it exists, may have moments on Ce, and then a narrower gap or none, whatever the method's usual error."]}, "run_times": {"this_property": ["r²SCAN+rVV10 relaxation in a fixed cell, 7 runs (11 atoms, 108 k-points): from 10 s to 33 s (both of those: 3 steps) on 16 vCPUs, summing to 2.3 min.", "r²SCAN+rVV10 single point with band energies, 3 runs (11 atoms, 30 k-points): from 9 s (bands at 61 k-points) to 9 s (bands at 44 k-points) on 16 vCPUs (Intel Xeon), summing to 27 s.", "Together these used 44 vCPU-minutes."]}}